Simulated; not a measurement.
{"formula": "BaRh2Si9", "space_group": "C2/c", "property": "surface energy and band edges", "of": {"face": "(0 1 0)", "termination": "half a plane of Si, with Ba at 1.36 Å beneath it as cut"}, "method": {"name": "r²SCAN on a slab, with HSE06 for the band edges that are marked so", "program": "dft", "known_error": "In our tests on ten faces, ionisation energies were on average 0.4 eV off in HSE06 and 0.8 in r²SCAN, and up to 1.1 and 1.7 too low (MgO), and seven faces' affinities 0.3 and 0.4 eV off on average, and up to 0.9 and 1.2; the surface energy is untested."}, "notes": ["The band edges given are the crystal's own.", "Broken Si–Si bonds may be left dangling, and a face that rebonds can have a far lower energy and other band edges.", "The surface stress is rough: in our test on one face of a metal, it went from 0.8 to 1.9 N/m with the mesh and the thickness.", "The cut leaves half of one plane on each side, and a face that ends in a whole plane can have very different values.", "The cut breaks 30.8 Ba–Si (3.40 to 3.71 Å) and 10.3 Si–Si (2.40 Å) bonds per nm², for the two new faces together.", "The slab is bare and stoichiometric. A learned potential (PET-OMat) chose its cut and starting positions, from which r²SCAN relaxed it, with its middle held. A reconstruction may have been missed.", "The remaining notes are on the crystal's structure and ground state.", "In an intermetallic compound, boride, carbide or silicide of a transition metal, the gap in r²SCAN can be too wide as well as too narrow."], "caution": "Some of these results are doubtful; see the notes after them.", "structure": {"cell": {"a": 6.235, "b": 21.366, "c": 6.249, "beta": 90.36}, "sites": [["Ba", "4e", 0, 0.1869, 0.25], ["Rh", "4e", 0, 0.569, 0.25], ["Rh", "4e", 0, 0.9318, 0.25], ["Si", "4e", 0, 0.7504, 0.25], ["Si", "8f", 0.0006, 0.3402, 0.5248], ["Si", "8f", 0.1264, 0.0435, 0.1113], ["Si", "8f", 0.128, 0.4555, 0.3889], ["Si", "8f", 0.2267, 0.159, 0.7528]], "relaxed_in": "r²SCAN", "starting_structure": "a calculated one from the Materials Project", "slab": {"atoms": 96, "thickness_A": 21.4, "surface_cell": {"a": 8.8, "b": 8.86, "gamma": 89.9}}}, "values": {"surface_energy_J_per_m2": 1.2, "ionisation_energy_eV": 4.75, "electron_affinity_eV": 4.62, "ionisation_energy_hse06_eV": 4.89, "electron_affinity_hse06_eV": 4.55, "work_function_eV": 4.61, "gap_at_face_eV": 0.0, "tensile_surface_stress_averaged_over_directions_N_per_m": 0.6, "outer_atoms_move_out_from_slab_middle_A": {"Si": 0.09}}, "ground_state": {"method": "r²SCAN", "program": "dft", "energy_above_hull_meV_per_atom": 11, "magnetic_order": "none"}, "notes_on_the_results": {"notes": ["Relaxing doubles the face's cell.", "The surface energy isn't converged with thickness: a thinner slab gives 1.09 J/m².", "The face has states of its own at the Fermi level. Moments or a larger reconstruction could open a gap and lower the energy.", "The band edges in HSE06 rest on its gap for the crystal, of 0.34 eV. In our tests on eight semiconductors of Ru or Ir, HSE06's gaps were 0.3 eV wider than measured on average, and r²SCAN's were the nearer in six.", "HSE06 was run on a mesh that is coarse for a slab with no gap, so its band edges are less sure.", "The surface stress isn't converged with thickness: a thinner slab gives 0.2 N/m.", "Another cut of this face gives 1.19 J/m²."]}, "run_times": {"this_property": ["The learned potential PET-OMat, first guess at the structure, which DFT may not use (24 atoms): 12 s on 4 vCPUs (AMD EPYC).", "The learned potential PET-OMat, screening and relaxations of candidate slabs, 3 runs (at most 128 atoms): from 2.2 min (1 face) to 8.3 min (15 faces) on 16 vCPUs (AMD EPYC), summing to 13 min.", "r²SCAN relaxation in a fixed cell, 17 runs (cell with vacuum): from 29 s (48 atoms, 9 k-points, 6 steps) to 2.7 min (96 atoms, 25 k-points, 6 steps) on 16 vCPUs (AMD EPYC), summing to 19 min.", "r²SCAN single point, 26 runs: from 13 s (48 atoms, 9 k-points, cell with vacuum) to 3.4 min (96 atoms, 49 k-points, cell with vacuum) on 16 vCPUs (AMD EPYC), summing to 27 min.", "HSE06 single point with band energies, 3 runs (24 atoms, 36 k-points): from 28 s (bands at 5 k-points) to 38 s (bands at 10 k-points) on 32 vCPUs (AMD EPYC), summing to 1.7 min.", "r²SCAN single point with band energies, 2 runs (24 atoms, bands at 1 k-point): 19 s (36 k-points) and 23 s (48 k-points) on 4 vCPUs (AMD EPYC).", "r²SCAN single point with band energies, 2 runs (72 atoms, bands at 17 k-points, cell with vacuum): 66 s (15 k-points) and 3.0 min (45 k-points) on 16 vCPUs (AMD EPYC).", "HSE06 single point, 6 runs (48 atoms, cell with vacuum): from 1.9 min (6 k-points) to 2.7 min (8 k-points) on 16 vCPUs (AMD EPYC), summing to 14 min.", "Together these used 22 vCPU-hours.", "These runs were for 7 cuts of its faces together."]}}